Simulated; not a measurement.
{"formula": "La2MgS4", "space_group": "I-42d", "property": "relaxed structure and formation energy", "method": {"name": "r²SCAN", "program": "dft", "known_error": "On compounds other than oxides and halides in our tests, it missed measured formation enthalpies by 0.06 eV per atom and volumes by 1.6% on average. Its competing phases and elements may have used any of our builds. Put on one zero, their energies agreed within 0.13 meV per atom in nine of ten, but about one magnetic run in fifty ended in another state."}, "notes": ["A learned potential took the relaxation's first steps, and DFT finished it. No distortion of lower symmetry was looked for, except any that an order of spins or orbitals brings, so the crystal may be unstable against one.", "The hull is built from a list of measured and predicted phases of these elements, in the same method. Most of those were relaxed by a learned potential and then loosely by DFT, which in a few left the potential's cell as it was.", "The relaxed crystal is itself among the listed phases, one from the Materials Project.", "The gap in r²SCAN is typically 20 to 30% too narrow, by our tests."], "values": {"formation_energy_eV_per_atom": -2.178, "energy_above_hull_meV_per_atom": 99, "cohesive_energy_eV_per_atom": 5.23, "band_gap_eV": 2.52, "gap_is_direct": false, "least_direct_gap_eV": 2.53, "density_g_per_cm3": 4.41, "volume_Å3_per_atom": 23.13, "magnetic_order": "none", "dimensions_of_bonding": 3, "is_polar": false, "nearest_neighbours_Å": {"Mg–S": 2.63, "La–S": 2.81}, "neighbours": {"La": "8 S at 2.81 to 3.33 Å", "Mg": "8 S (4 at 2.63 and 4 at 3.34 Å)", "S": "2 Mg at 2.63 and 3.34 Å and 4 La at 2.81 to 3.33 Å"}, "shortest_distances_of_other_pairs_Å": {"La–Mg": 3.91}, "lowest_mixture_of_other_formulas": [{"formula": "La2S3", "space_group": "Pnma", "share_of_atoms": 0.714, "formation_energy_eV_per_atom": -2.517, "structure_is_from": "the Materials Project"}, {"formula": "MgS", "space_group": "Fm-3m", "share_of_atoms": 0.286, "formation_energy_eV_per_atom": -1.677, "structure_is_from": "the Materials Project"}], "energy_above_that_mixture_meV_per_atom": 99}, "structure": {"cell": {"a": 8.473, "c": 9.023}, "sites": [["La", "8d", 0.3637, 0.25, 0.125], ["Mg", "4a", 0, 0, 0], ["S", "16e", 0.0673, 0.2044, 0.3103]], "relaxed_in": "r²SCAN", "before_relaxation": {"source": "a calculated one from the Alexandria database", "space_group": "I-42d", "cell": {"a": 8.467, "c": 8.984}, "sites": [["La", "8d", 0.3642, 0.25, 0.125], ["Mg", "4a", 0, 0, 0], ["S", "16e", 0.068, 0.2019, 0.3088]]}}, "notes_on_the_results": {"notes": ["Through its 8 S, La shares faces with 4 La and 4 Mg, edges with 4 La, and corners with 4 La and 4 Mg. Through its 8 S, Mg shares faces with 8 La, edges with 4 Mg, and corners with 8 La.", "The formation energy is relative to double hcp La, hcp Mg and orthorhombic S₈.", "Another structure of this formula, one from the Materials Project in space group Pnma, lies 31 meV per atom below the crystal. That structure has a formation energy of −2.209 eV per atom and 28.4 Å³ per atom, and is listed with 28 atoms in its primitive cell. On its own mesh of k-points, that structure's gap is 3.2 eV in r²SCAN.", "No moments survive from a start with parallel spins.", "The band gap is indirect, from Γ to a point near k = (0, 0, 0.15). At their nearest, the two edges' k-points lie 0.11 Å⁻¹ apart. The least direct gap lies at a point near k = (0, 0, 0.15). Here k is in the reciprocal axes of the conventional cell."]}, "run_times": {"relaxation_and_ground_state": ["The learned potential PET-MAD, first guess at the structure, which DFT may not use (14 atoms): 17 s on 4 vCPUs (AMD EPYC).", "r²SCAN single point, 2 runs (14 atoms): 10 s (5×5×5 k-mesh) and 13 s (3×3×3 k-mesh, spin-polarised) on 4 vCPUs (AMD EPYC).", "r²SCAN relaxation (14 atoms, 3×3×3 k-mesh, 5 steps): 17 s on 4 vCPUs (AMD EPYC).", "r²SCAN single point with band energies, 4 runs (14 atoms, 3×3×3 k-mesh): from 9 s (bands at 7 k-points) to 14 s (bands at 37 k-points) on 4 vCPUs (AMD EPYC), summing to 46 s.", "Together these used 6.9 vCPU-minutes."]}}